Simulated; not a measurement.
{"formula": "K2NaIrF6", "space_group": "I4/m", "property": "Mössbauer parameters", "of": {"nucleus": "193Ir"}, "method": {"name": "r²SCAN", "program": "dft", "known_error": "These runs use's own PAW data, which differ from the ground state's."}, "notes": ["Spin–orbit coupling is left out, which can move the gradients at and beside Ir. In our tests it moved some heavy elements' by next to nothing, and Bi's in Bi₂Se₃ by over half.", "The remaining notes are on the crystal's structure and ground state.", "In our tests on compounds of Rh, Ir, Pd, Pt or Au with oxygen or a halogen, the gap in r²SCAN was typically 30 to 50% narrower than HSE06's, which may itself be too wide.", "With spin–orbit coupling a gap in r²SCAN is usually too narrow, so it needn't be nearer the real one than the gap without."], "values": {"sites": {"Ir": {"isomer_shift_mm_per_s": -3.04, "quadrupole_splitting_mm_per_s": 0.14, "Vzz_1e21_V_per_m2": 0.9, "asymmetry": 0, "Vzz_axis": "along c (towards a neighbouring F)"}}}, "structure": {"cell": {"a": 5.887, "c": 8.456}, "sites": [["K", "4d", 0, 0.5, 0.25], ["Na", "2a", 0, 0, 0], ["Ir", "2b", 0, 0, 0.5], ["F", "4e", 0, 0, 0.2619], ["F", "8h", 0.2222, 0.3012, 0]], "relaxed_in": "r²SCAN", "starting_structure": "a calculated one from the Open Quantum Materials Database"}, "ground_state": {"method": "r²SCAN", "program": "dft", "energy_above_hull_meV_per_atom": 0, "magnetic_order": "none"}, "notes_on_the_results": {"notes": ["The parameters are for atoms at rest. Velocities are for the γ ray of 73 keV. The splitting has the sign of eQVzz, for the ground level's tabulated quadrupole moment Q of +751 mb (Stone, IAEA, INDC(NDS)-0833, 2021).", "By Löwdin's projections in the DFT code, Ir's d orbitals hold 7.17 electrons, and dxy + dx²−y² − (dxz + dyz)/2 − dz² is 0.00, with z along the axis of Vzz. These counts move charge from anions to cations, so they compare only between sites with like neighbours, and to about 0.03 electron. A positive imbalance makes Vzz more positive, but uneven p orbitals, which aren't counted, often outweigh it.", "The isomer shift is against Ir metal, from the density at the nucleus by a straight line that is fitted to the measured shifts of 7 sites. So few sites make the known error itself unsure, and five of them are complex ions, which we calculated in salts of our own choice."]}, "run_times": {"this_property": ["r²SCAN single point with electric field gradients (10 atoms, 245 k-points): 12 s on 4 vCPUs (Intel Xeon).", "r²SCAN single point (10 atoms, 245 k-points): 18 s on 4 vCPUs (Intel Xeon).", "Together these used 2.0 vCPU-minutes."]}}